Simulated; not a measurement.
{"material": "amorphous Ge₀.₈Ti₀.₂O₂ on Si", "family": "amorphous insulators on silicon, germanium and other cubic channels", "design": {"channel": "Si", "host": "Ge", "guest": "Ti", "share": 0.2, "nitrogen": 0}, "what": "one periodic stack of amorphous Ge₀.₈Ti₀.₂O₂ and Si(001), with two interfaces", "formula": "Ti8Ge32O96Si88", "method": "A stack is periodic, with two abrupt interfaces on Si(001), and has no native oxide, interlayer, hydrogen or fixed charge. The insulator has just enough extra anions to take the electrons of the faces' cut bonds. The insulator was melted and quenched between the faces by the learned potential PET-MAD, with every mass set to 25 u, under restraints that keep the channel whole, its back bonds free of anions, the anions apart and the film unpolarised. Then r²SCAN relaxed it for up to about eight steps at one k-point, with the channel's inner planes held, and lined up the two sides by the potentials at their atoms. The insulator's edges are medians over 6 cells of the glass alone, which PET-MAD quenched and r²SCAN relaxed. They are from PBE0 with 1/ε∞ of exact exchange, in one snapshot of PET-MAD's zero-point and 300 K vibrations. The channel's edges are HSE06's at r²SCAN's lattice, with the valence edge raised as spin–orbit coupling raises r²SCAN's. The code is our DFT code, but for the channel's lattice and spin–orbit shift and the glass's ε∞, which are VASP's.", "check_against_measurements": {"summary": "This method failed its check, against internal photoemission from one group on 12 channels and photoemission from seven groups on silicon. Between channels, a change in the insulator's conduction edge over the channel's valence edge was 0.68 eV off (root mean square), where 0.5 was allowed and predicting no change gives 0.70. A change of insulator was 0.69 eV off for electrons, against 0.64, and 0.87 for holes, against 0.92. Without silica, both were about twice as far off as predicting no change. Against internal photoemission, the conduction edges of insulators other than silica lay 0.5 eV too low on silicon, on average, and 0.5 eV too high on germanium. Barriers for holes were 0.7 eV too high on average, and Al₂O₃'s and HfO₂'s on silicon 0.9 to 2.3 eV too high. Nine of the alloy channels weren't compared, SiGe among them. The channel's gap, which the barrier for electrons subtracts, is unchecked, as are the density, the permittivity and the bonds.", "properties": {}}, "caveats": ["The potential feels no long-range field, and it sets where the ions near the interface end up, and so the interface's dipole. Melting eight pairs again in r²SCAN moved their mean barriers by up to 0.7 eV, and the standard errors leave that out.", "A stack has a gap if r²SCAN gives it over 0.3 eV at its one k-point. The others are averaged in, and the mean is unsound if they are the majority.", "By our own rule, a cell is partly crystallised if its cations' strongest Bragg peak is over half a perfect crystal's. Glassy ones have 0.15 to 0.4 of it, and some lie between.", "The hybrid's gaps of these glasses can miss those of real films by about 2 eV either way. Silica's is 9.9 eV against a measured 8.9 (Afanas'ev and Stesmans, 2000)."], "this_stack": {"electron_barrier_ev": 0.992, "hole_barrier_ev": 4.61, "r2scan_gap_at_one_k_point_ev": 0.421}, "mean_of_all_stacks": {"electron_barrier_ev": 1.458, "hole_barrier_ev": 4.144, "percent_with_a_gap": 60.0}, "partly_crystallised": false, "strongest_bragg_peak_of_the_cations": 0.238, "mean_atom_of_the_channel_faces": {"bonds_to_insulator_anions": 2.062, "bonds_to_insulator_cations": 0.0, "bonds_along_the_face": 0.0, "share_with_under_four_bonds": 0.0}, "largest_force_left_ev_angstrom": 0.093, "quench_ps": 14.4, "structure_from_learned_potential": {"lattice_angstrom": [[10.88, 0.0, 0.0], [0.0, 10.88, 0.0], [0.0, 0.0, 33.476]], "sites_fractional": [["Si", 0.9803, 0.9694, 0.4033], ["Si", 0.2395, 0.2675, 0.4114], ["Si", 0.9696, 0.4852, 0.4099], ["Si", 0.2571, 0.7713, 0.4068], ["Si", 0.462, 0.9823, 0.4073], ["Si", 0.7825, 0.261, 0.4068], ["Si", 0.5416, 0.5517, 0.4036], ["Si", 0.7526, 0.7686, 0.4108], ["Si", 0.1169, 0.3822, 0.3673], ["Si", 0.3631, 0.1342, 0.3681], ["Si", 0.1251, 0.8731, 0.3621], ["Si", 0.3737, 0.63, 0.3667], ["Si", 0.6284, 0.375, 0.3697], ["Si", 0.8843, 0.1251, 0.3638], ["Si", 0.6214, 0.8863, 0.3682], ["Si", 0.8716, 0.6305, 0.3674], ["Si", 0.0043, 0.2532, 0.3244], ["Si", 0.2505, 0.0042, 0.3248], ["Si", 0.9993, 0.7454, 0.3246], ["Si", 0.2497, 0.5012, 0.3266], ["Si", 0.5, 0.2514, 0.3277], ["Si", 0.7491, 0.0038, 0.3257], ["Si", 0.5013, 0.7555, 0.326], ["Si", 0.7511, 0.4995, 0.3263], ["Si", 0.125, 0.125, 0.2844], ["Si", 0.375, 0.375, 0.2844], ["Si", 0.125, 0.625, 0.2844], ["Si", 0.375, 0.875, 0.2844], ["Si", 0.625, 0.125, 0.2844], ["Si", 0.875, 0.375, 0.2844], ["Si", 0.625, 0.625, 0.2844], ["Si", 0.875, 0.875, 0.2844], ["Si", 0.0, 0.0, 0.2437], ["Si", 0.25, 0.25, 0.2437], ["Si", 0.0, 0.5, 0.2437], ["Si", 0.25, 0.75, 0.2437], ["Si", 0.5, 0.0, 0.2437], ["Si", 0.75, 0.25, 0.2437], ["Si", 0.5, 0.5, 0.2437], ["Si", 0.75, 0.75, 0.2437], ["Si", 0.125, 0.375, 0.2031], ["Si", 0.375, 0.125, 0.2031], ["Si", 0.125, 0.875, 0.2031], ["Si", 0.375, 0.625, 0.2031], ["Si", 0.625, 0.375, 0.2031], ["Si", 0.875, 0.125, 0.2031], ["Si", 0.625, 0.875, 0.2031], ["Si", 0.875, 0.625, 0.2031], ["Si", 0.0, 0.25, 0.1625], ["Si", 0.25, 0.0, 0.1625], ["Si", 0.0, 0.75, 0.1625], ["Si", 0.25, 0.5, 0.1625], ["Si", 0.5, 0.25, 0.1625], ["Si", 0.75, 0.0, 0.1625], ["Si", 0.5, 0.75, 0.1625], ["Si", 0.75, 0.5, 0.1625], ["Si", 0.125, 0.125, 0.1219], ["Si", 0.375, 0.375, 0.1219], ["Si", 0.125, 0.625, 0.1219], ["Si", 0.375, 0.875, 0.1219], ["Si", 0.625, 0.125, 0.1219], ["Si", 0.875, 0.375, 0.1219], ["Si", 0.625, 0.625, 0.1219], ["Si", 0.875, 0.875, 0.1219], ["Si", 0.9973, 0.0036, 0.082], ["Si", 0.2498, 0.2505, 0.0807], ["Si", 0.0028, 0.4976, 0.0794], ["Si", 0.2511, 0.7502, 0.0796], ["Si", 0.5007, 0.9986, 0.0795], ["Si", 0.751, 0.2477, 0.0803], ["Si", 0.4937, 0.5058, 0.0823], ["Si", 0.7547, 0.7444, 0.0815], ["Si", 0.1289, 0.3741, 0.0374], ["Si", 0.3731, 0.1258, 0.0394], ["Si", 0.1204, 0.8784, 0.0424], ["Si", 0.3774, 0.6277, 0.0372], ["Si", 0.616, 0.3754, 0.0449], ["Si", 0.8777, 0.1244, 0.0381], ["Si", 0.6296, 0.8668, 0.0411], ["Si", 0.8796, 0.623, 0.0384], ["Si", 0.0276, 0.2243, 0.9968], ["Si", 0.2279, 0.015, 0.0008], ["Si", 0.9862, 0.7733, 0.9991], ["Si", 0.2719, 0.4846, 0.9962], ["Si", 0.4765, 0.278, 0.0013], ["Si", 0.7721, 0.9704, 0.0012], ["Si", 0.5364, 0.7212, 0.9971], ["Si", 0.7282, 0.5059, 0.0047], ["Ge", 0.1072, 0.1443, 0.5631], ["Ti", 0.0203, 0.3971, 0.6742], ["Ge", 0.7882, 0.8884, 0.8672], ["O", 0.9611, 0.5437, 0.9458], ["Ge", 0.1812, 0.04, 0.4732], ["O", 0.7384, 0.771, 0.4608], ["O", 0.3126, 0.7601, 0.5634], ["O", 0.1924, 0.1999, 0.7402], ["O", 0.5761, 0.3848, 0.8767], ["O", 0.4366, 0.0595, 0.9097], ["O", 0.6943, 0.0189, 0.9633], ["O", 0.1748, 0.2875, 0.5501], ["O", 0.6773, 0.6657, 0.7583], ["Ge", 0.7806, 0.1294, 0.493], ["Ge", 0.8225, 0.8329, 0.5007], ["Ge", 0.4103, 0.8756, 0.7625], ["Ge", 0.5581, 0.1167, 0.7333], ["O", 0.183, 0.7312, 0.4471], ["O", 0.9206, 0.2759, 0.6583], ["O", 0.1082, 0.4934, 0.8848], ["Ti", 0.1216, 0.7965, 0.7854], ["O", 0.4082, 0.6519, 0.7628], ["Ge", 0.5511, 0.57, 0.7616], ["O", 0.566, 0.4821, 0.8041], ["Ge", 0.5282, 0.7762, 0.9009], ["O", 0.349, 0.5111, 0.8498], ["O", 0.3829, 0.8277, 0.8863], ["O", 0.5023, 0.0369, 0.4503], ["Ge", 0.9427, 0.5892, 0.6016], ["O", 0.5434, 0.7453, 0.6001], ["O", 0.7765, 0.7678, 0.8328], ["O", 0.9655, 0.7537, 0.5025], ["O", 0.7657, 0.4119, 0.9689], ["O", 0.3962, 0.4386, 0.5222], ["Ge", 0.7722, 0.2659, 0.6386], ["Ge", 0.2054, 0.6403, 0.5682], ["Ti", 0.5895, 0.0993, 0.9296], ["O", 0.17, 0.1954, 0.4459], ["O", 0.1868, 0.0751, 0.6031], ["O", 0.9622, 0.5342, 0.6506], ["O", 0.5445, 0.2221, 0.9625], ["O", 0.0405, 0.9977, 0.4453], ["Ge", 0.3182, 0.9523, 0.913], ["O", 0.9179, 0.8854, 0.8977], ["O", 0.7305, 0.1156, 0.6278], ["O", 0.3234, 0.5947, 0.6756], ["O", 0.766, 0.9044, 0.7524], ["O", 0.537, 0.8624, 0.7927], ["Ge", 0.7164, 0.3087, 0.8696], ["O", 0.1438, 0.6359, 0.8015], ["O", 0.8423, 0.3873, 0.8888], ["O", 0.1696, 0.5993, 0.5188], ["O", 0.1347, 0.7184, 0.8891], ["Ge", 0.5068, 0.5087, 0.8526], ["Ti", 0.3369, 0.3044, 0.5483], ["O", 0.8745, 0.3729, 0.4208], ["O", 0.366, 0.8701, 0.4173], ["O", 0.5412, 0.508, 0.7143], ["O", 0.2854, 0.8122, 0.6397], ["O", 0.7556, 0.3402, 0.5929], ["O", 0.6465, 0.8882, 0.8939], ["O", 0.2909, 0.9385, 0.9645], ["O", 0.8837, 0.008, 0.6884], ["O", 0.7406, 0.8643, 0.636], ["Ti", 0.4343, 0.4104, 0.4705], ["O", 0.6344, 0.611, 0.9874], ["O", 0.0948, 0.0578, 0.5207], ["O", 0.8542, 0.9899, 0.4975], ["O", 0.7731, 0.277, 0.8216], ["O", 0.9004, 0.115, 0.7661], ["Ti", 0.1835, 0.5116, 0.8383], ["Ti", 0.6951, 0.8039, 0.7867], ["O", 0.0319, 0.4005, 0.7288], ["O", 0.9647, 0.1939, 0.5808], ["O", 0.9586, 0.4738, 0.5653], ["Ge", 0.7428, 0.9996, 0.6632], ["O", 0.1731, 0.9802, 0.8924], ["O", 0.566, 0.6431, 0.875], ["O", 0.6886, 0.1697, 0.8936], ["O", 0.2797, 0.5144, 0.5934], ["O", 0.4901, 0.2586, 0.7233], ["O", 0.3759, 0.3793, 0.9857], ["Ge", 0.0698, 0.8616, 0.8795], ["O", 0.6336, 0.121, 0.7779], ["O", 0.2832, 0.4419, 0.7401], ["O", 0.0156, 0.8664, 0.7484], ["O", 0.6148, 0.0266, 0.6949], ["O", 0.0505, 0.8675, 0.8279], ["O", 0.3549, 0.1363, 0.6682], ["O", 0.8707, 0.8708, 0.409], ["Ge", 0.3032, 0.469, 0.6435], ["O", 0.4343, 0.9799, 0.6008], ["O", 0.8767, 0.8713, 0.9866], ["Ge", 0.5161, 0.1517, 0.4859], ["O", 0.1292, 0.1188, 0.9846], ["O", 0.178, 0.3764, 0.656], ["Ge", 0.1013, 0.6063, 0.9271], ["O", 0.6517, 0.6491, 0.4038], ["Ge", 0.2678, 0.83, 0.6905], ["O", 0.5056, 0.7732, 0.9528], ["Ge", 0.0793, 0.6619, 0.4808], ["O", 0.4169, 0.8335, 0.7115], ["Ge", 0.3395, 0.1015, 0.617], ["Ge", 0.9048, 0.9744, 0.7391], ["O", 0.07, 0.6863, 0.593], ["Ge", 0.2987, 0.5952, 0.7278], ["O", 0.0724, 0.7368, 0.9623], ["Ge", 0.5365, 0.3703, 0.6888], ["O", 0.7863, 0.014, 0.835], ["O", 0.9781, 0.2767, 0.954], ["O", 0.8487, 0.2639, 0.5103], ["O", 0.6368, 0.1096, 0.5168], ["O", 0.1953, 0.9699, 0.7022], ["Ge", 0.2828, 0.1001, 0.7134], ["O", 0.2713, 0.8764, 0.7861], ["O", 0.3249, 0.3755, 0.4308], ["O", 0.7341, 0.8243, 0.5449], ["O", 0.5516, 0.2942, 0.464], ["O", 0.7517, 0.1637, 0.4423], ["O", 0.3781, 0.1881, 0.5099], ["Ti", 0.8853, 0.3237, 0.5596], ["Ge", 0.1579, 0.3511, 0.7567], ["Ge", 0.4013, 0.8224, 0.6022], ["O", 0.3973, 0.2301, 0.5924], ["O", 0.1481, 0.3717, 0.8076], ["O", 0.0184, 0.541, 0.4523], ["Ge", 0.7025, 0.7769, 0.5939], ["O", 0.502, 0.5455, 0.4504], ["O", 0.6853, 0.3308, 0.6767], ["O", 0.7928, 0.645, 0.5994], ["O", 0.4103, 0.0472, 0.7464], ["O", 0.1925, 0.7206, 0.7234], ["Ge", 0.8935, 0.4035, 0.9373], ["O", 0.4433, 0.3909, 0.6473], ["O", 0.2273, 0.5437, 0.9544], ["Ge", 0.779, 0.1317, 0.8004]]}, "structure_after_r2scan": {"lattice_angstrom": [[10.88, 0.0, 0.0], [0.0, 10.88, 0.0], [0.0, 0.0, 33.476]], "sites_fractional": [["Si", 0.972, 0.9814, 0.4017], ["Si", 0.2466, 0.2702, 0.4121], ["Si", 0.9731, 0.4819, 0.4094], ["Si", 0.2603, 0.7688, 0.4062], ["Si", 0.4705, 0.9711, 0.4077], ["Si", 0.7817, 0.2634, 0.4046], ["Si", 0.5454, 0.5514, 0.404], ["Si", 0.758, 0.7674, 0.411], ["Si", 0.1176, 0.3767, 0.3671], ["Si", 0.3695, 0.1311, 0.3702], ["Si", 0.1248, 0.8781, 0.3645], ["Si", 0.3738, 0.6263, 0.3668], ["Si", 0.6284, 0.3769, 0.3688], ["Si", 0.8759, 0.1264, 0.3606], ["Si", 0.624, 0.8818, 0.3662], ["Si", 0.8773, 0.629, 0.3669], ["Si", 0.003, 0.2523, 0.324], ["Si", 0.2519, 0.0051, 0.3262], ["Si", 0.0024, 0.7491, 0.3254], ["Si", 0.2493, 0.4992, 0.3266], ["Si", 0.5005, 0.2508, 0.3279], ["Si", 0.7465, 0.0009, 0.3242], ["Si", 0.5, 0.7522, 0.3259], ["Si", 0.7524, 0.5006, 0.3265], ["Si", 0.125, 0.125, 0.2844], ["Si", 0.375, 0.375, 0.2844], ["Si", 0.125, 0.625, 0.2844], ["Si", 0.375, 0.875, 0.2844], ["Si", 0.625, 0.125, 0.2844], ["Si", 0.875, 0.375, 0.2844], ["Si", 0.625, 0.625, 0.2844], ["Si", 0.875, 0.875, 0.2844], ["Si", 0.0, 0.0, 0.2437], ["Si", 0.25, 0.25, 0.2437], ["Si", 0.0, 0.5, 0.2437], ["Si", 0.25, 0.75, 0.2437], ["Si", 0.5, 0.0, 0.2437], ["Si", 0.75, 0.25, 0.2437], ["Si", 0.5, 0.5, 0.2437], ["Si", 0.75, 0.75, 0.2437], ["Si", 0.125, 0.375, 0.2031], ["Si", 0.375, 0.125, 0.2031], ["Si", 0.125, 0.875, 0.2031], ["Si", 0.375, 0.625, 0.2031], ["Si", 0.625, 0.375, 0.2031], ["Si", 0.875, 0.125, 0.2031], ["Si", 0.625, 0.875, 0.2031], ["Si", 0.875, 0.625, 0.2031], ["Si", 0.0, 0.25, 0.1625], ["Si", 0.25, 0.0, 0.1625], ["Si", 0.0, 0.75, 0.1625], ["Si", 0.25, 0.5, 0.1625], ["Si", 0.5, 0.25, 0.1625], ["Si", 0.75, 0.0, 0.1625], ["Si", 0.5, 0.75, 0.1625], ["Si", 0.75, 0.5, 0.1625], ["Si", 0.125, 0.125, 0.1219], ["Si", 0.375, 0.375, 0.1219], ["Si", 0.125, 0.625, 0.1219], ["Si", 0.375, 0.875, 0.1219], ["Si", 0.625, 0.125, 0.1219], ["Si", 0.875, 0.375, 0.1219], ["Si", 0.625, 0.625, 0.1219], ["Si", 0.875, 0.875, 0.1219], ["Si", 0.9971, 0.0033, 0.0821], ["Si", 0.2509, 0.2492, 0.0808], ["Si", 0.0032, 0.4968, 0.0799], ["Si", 0.2512, 0.7496, 0.0801], ["Si", 0.5013, 0.9978, 0.08], ["Si", 0.7516, 0.2468, 0.0807], ["Si", 0.4942, 0.5048, 0.0825], ["Si", 0.755, 0.7431, 0.0819], ["Si", 0.128, 0.3724, 0.038], ["Si", 0.3744, 0.1232, 0.0393], ["Si", 0.1197, 0.8762, 0.043], ["Si", 0.3752, 0.6257, 0.0375], ["Si", 0.6167, 0.3736, 0.0454], ["Si", 0.8756, 0.1229, 0.0379], ["Si", 0.6277, 0.8641, 0.0418], ["Si", 0.8794, 0.6207, 0.039], ["Si", 0.0279, 0.222, 0.9981], ["Si", 0.2267, 0.0124, 0.0021], ["Si", 0.9848, 0.7713, 0.0004], ["Si", 0.2706, 0.4813, 0.9971], ["Si", 0.4767, 0.2777, 0.0023], ["Si", 0.7709, 0.9657, 0.0025], ["Si", 0.5353, 0.7167, 0.9989], ["Si", 0.7285, 0.5042, 0.0055], ["Ge", 0.1104, 0.1058, 0.5576], ["Ti", 0.0375, 0.3863, 0.6701], ["Ge", 0.7838, 0.8719, 0.8672], ["O", 0.9562, 0.542, 0.941], ["Ge", 0.177, 0.0368, 0.463], ["O", 0.7425, 0.7612, 0.4609], ["O", 0.3208, 0.7578, 0.5611], ["O", 0.1984, 0.1798, 0.7398], ["O", 0.5802, 0.3656, 0.876], ["O", 0.4379, 0.0508, 0.9125], ["O", 0.6882, 0.0122, 0.9648], ["O", 0.1685, 0.2553, 0.5458], ["O", 0.6816, 0.658, 0.7616], ["Ge", 0.7904, 0.1276, 0.4894], ["Ge", 0.8293, 0.8278, 0.4991], ["Ge", 0.4191, 0.8674, 0.7612], ["Ge", 0.5664, 0.103, 0.7267], ["O", 0.1897, 0.7254, 0.4468], ["O", 0.9418, 0.2641, 0.652], ["O", 0.1173, 0.492, 0.8833], ["Ti", 0.1304, 0.7834, 0.7853], ["O", 0.4194, 0.628, 0.7616], ["Ge", 0.5643, 0.5523, 0.7615], ["O", 0.5775, 0.4681, 0.8049], ["Ge", 0.525, 0.7616, 0.9029], ["O", 0.3544, 0.4897, 0.8476], ["O", 0.3824, 0.8192, 0.8876], ["O", 0.524, 0.0082, 0.4515], ["Ge", 0.955, 0.5766, 0.5994], ["O", 0.5551, 0.7356, 0.5983], ["O", 0.7816, 0.7468, 0.8344], ["O", 0.973, 0.7508, 0.5014], ["O", 0.7663, 0.4105, 0.9694], ["O", 0.3873, 0.4046, 0.5191], ["Ge", 0.7921, 0.2481, 0.6334], ["Ge", 0.213, 0.6385, 0.5664], ["Ti", 0.5882, 0.098, 0.932], ["O", 0.2027, 0.2079, 0.4532], ["O", 0.1906, 0.045, 0.5993], ["O", 0.9763, 0.5255, 0.649], ["O", 0.5478, 0.2258, 0.963], ["O", 0.0219, 0.0558, 0.4396], ["Ge", 0.3189, 0.944, 0.9146], ["O", 0.9181, 0.8968, 0.8942], ["O", 0.7499, 0.0967, 0.6252], ["O", 0.3461, 0.5767, 0.6762], ["O", 0.7714, 0.8851, 0.7493], ["O", 0.5422, 0.8557, 0.7924], ["Ge", 0.7209, 0.2886, 0.8699], ["O", 0.1532, 0.6239, 0.8011], ["O", 0.8428, 0.3719, 0.889], ["O", 0.1763, 0.594, 0.5175], ["O", 0.129, 0.7177, 0.89], ["Ge", 0.5119, 0.4918, 0.8527], ["Ti", 0.3324, 0.2671, 0.543], ["O", 0.8743, 0.373, 0.4199], ["O", 0.3774, 0.857, 0.4166], ["O", 0.5741, 0.4854, 0.7149], ["O", 0.3012, 0.7893, 0.6385], ["O", 0.7774, 0.3196, 0.5873], ["O", 0.6494, 0.8663, 0.8963], ["O", 0.2853, 0.9311, 0.9657], ["O", 0.8931, 0.9966, 0.6883], ["O", 0.7579, 0.8442, 0.635], ["Ti", 0.43, 0.4045, 0.4668], ["O", 0.6351, 0.6094, 0.9879], ["O", 0.1188, 0.0186, 0.5155], ["O", 0.8581, 0.9851, 0.4957], ["O", 0.7822, 0.2502, 0.8228], ["O", 0.911, 0.0875, 0.769], ["Ti", 0.1891, 0.4945, 0.8367], ["Ti", 0.7022, 0.7984, 0.7886], ["O", 0.0429, 0.3832, 0.7248], ["O", 0.9681, 0.1564, 0.5757], ["O", 0.9821, 0.4553, 0.5664], ["Ge", 0.7567, 0.9817, 0.6608], ["O", 0.1765, 0.9764, 0.8921], ["O", 0.5607, 0.626, 0.8776], ["O", 0.6932, 0.1492, 0.8934], ["O", 0.2911, 0.5186, 0.5924], ["O", 0.4992, 0.2423, 0.7143], ["O", 0.3755, 0.3775, 0.9862], ["Ge", 0.0709, 0.8614, 0.8788], ["O", 0.6459, 0.1236, 0.7699], ["O", 0.2912, 0.422, 0.74], ["O", 0.0225, 0.8444, 0.7472], ["O", 0.6226, 0.006, 0.6902], ["O", 0.0595, 0.8603, 0.8266], ["O", 0.3488, 0.1234, 0.6656], ["O", 0.8735, 0.8741, 0.4126], ["Ge", 0.3224, 0.4614, 0.6401], ["O", 0.4438, 0.9699, 0.602], ["O", 0.8756, 0.8686, 0.9866], ["Ge", 0.5192, 0.1299, 0.4849], ["O", 0.1292, 0.1166, 0.9855], ["O", 0.1969, 0.3695, 0.6534], ["Ge", 0.1003, 0.6044, 0.9276], ["O", 0.6517, 0.6531, 0.4028], ["Ge", 0.2808, 0.8081, 0.6892], ["O", 0.4986, 0.7663, 0.9544], ["Ge", 0.0849, 0.6567, 0.4796], ["O", 0.4279, 0.8161, 0.7114], ["Ge", 0.3383, 0.0867, 0.6145], ["Ge", 0.9121, 0.9538, 0.7385], ["O", 0.0761, 0.6815, 0.591], ["Ge", 0.3087, 0.5746, 0.7273], ["O", 0.0692, 0.7307, 0.9634], ["Ge", 0.5573, 0.3598, 0.6839], ["O", 0.7529, 0.9776, 0.8275], ["O", 0.9805, 0.2758, 0.955], ["O", 0.8729, 0.2552, 0.506], ["O", 0.6489, 0.1211, 0.5151], ["O", 0.2051, 0.9469, 0.7009], ["Ge", 0.2856, 0.0822, 0.711], ["O", 0.2793, 0.8645, 0.7843], ["O", 0.3216, 0.3952, 0.4254], ["O", 0.7455, 0.8194, 0.5444], ["O", 0.5191, 0.268, 0.458], ["O", 0.7466, 0.1689, 0.4407], ["O", 0.388, 0.1346, 0.5147], ["Ti", 0.9132, 0.3028, 0.5562], ["Ge", 0.1635, 0.3327, 0.755], ["Ge", 0.4129, 0.8123, 0.6001], ["O", 0.3859, 0.2231, 0.5926], ["O", 0.1464, 0.3553, 0.8056], ["O", 0.021, 0.5353, 0.4522], ["Ge", 0.7149, 0.7624, 0.5919], ["O", 0.5182, 0.5346, 0.4519], ["O", 0.7045, 0.3141, 0.6713], ["O", 0.8032, 0.6278, 0.5959], ["O", 0.4192, 0.0353, 0.7427], ["O", 0.2039, 0.7002, 0.722], ["Ge", 0.8923, 0.3983, 0.9375], ["O", 0.4674, 0.3906, 0.6423], ["O", 0.2236, 0.5377, 0.9549], ["Ge", 0.7794, 0.1099, 0.7987]]}, "definitions": "The barrier for holes is the channel's valence edge less the insulator's, and that for electrons is the insulator's conduction edge less the channel's. By our own rule, the glass's valence edge passes over one filled level for every 20 anions, which in oxides usually puts it 0.2 to 0.7 eV under the highest, and with nitrogen can put it further. Its conduction edge passes over up to as many empty levels that are spread over fewer than ten atoms.", "run_times": ["r²SCAN and HSE06 on the channel's crystal in our DFT code (8 atoms): 26 s on 16 vCPUs (Intel Xeon).", "melt, quench and vibrations of the glass with PET-MAD, 6 runs (105 atoms): 831 to 1,770 s each on 4 vCPUs (Intel Xeon).", "r²SCAN relaxation of the glass in our DFT code, 6 runs (105 atoms): 227 to 705 s each on 16 vCPUs (Intel Xeon).", "levels of the glass in our DFT code, once with HSE06 and twice with dielectric-dependent PBE0, 6 runs (105 atoms): 500 to 830 s each on 16 vCPUs (AMD EPYC, Intel Xeon).", "melt and quench of the insulator on the channel with PET-MAD, 10 runs (224 atoms): 664 to 1,616 s each on 16 vCPUs (AMD EPYC, Intel Xeon).", "r²SCAN relaxation of the stack in our DFT code, 10 runs (224 atoms): 212 to 462 s each on 16 vCPUs (Intel Xeon)."]}